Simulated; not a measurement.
{"series": "Sn on B in BP", "what_changes": "the dopant's concentration, and with it the shape of its ordered array", "about": "These values are gathered from the members' own records, and the series may have further members that aren't given here. A pair of members is compared in the methods that have both. The methods disagree on it if two put it in opposite orders, each by more than any stated margin, and it's otherwise too close to tell if one is within that margin. Signs are counted likewise. A percentage is null where the mean size is within the margin. Agreement between methods doesn't show that they're right.", "quantities": [{"quantity": "free electrons for each dopant, with holes negative", "methods_and_checks": ["Plane-wave PAW calculations in VASP 6.6.1 (our patched build) of ordered supercells with the undoped lattice, on r²SCAN's structures (with rVV10 in a layered host), with no spin–orbit coupling. Our own script unfolds their bands onto the host's."], "members": [{"member": "1.56% of the B sites (6.7×10²⁰ cm⁻³)", "HSE06": 1.0, "r²SCAN": 1.0, "TASK": 1.0, "LAK": 1.0}, {"member": "3.12% of the B sites (1.3×10²¹ cm⁻³)", "HSE06": 1.0, "r²SCAN": 1.0, "TASK": 1.0, "LAK": 1.0}, {"member": "6.25% of the B sites (2.7×10²¹ cm⁻³)", "note": "In HSE06, r²SCAN, TASK and LAK its effect on the Fermi level is uncertain.", "HSE06": 1.0, "r²SCAN": 1.0, "TASK": 1.0, "LAK": 1.0}], "agreement": {"margin": 0.15, "all methods": {"on_each_member's_sign": {"agree": 3, "disagree": 0}, "on_each_pair's_order": {"agree": 0, "disagree": 0, "too_close_to_tell": 3}}, "r²SCAN against HSE06": {"on_each_member's_sign": {"agree": 3, "disagree": 0}, "on_each_pair's_order": {"agree": 0, "disagree": 0, "too_close_to_tell": 3}, "mean_difference": 0.0, "mean_absolute_difference_as_percent_of_the_mean_size": 0.0, "mean_absolute_difference_in_changes_between_members_as_percent_of_their_mean_size": null}, "TASK against HSE06": {"on_each_member's_sign": {"agree": 3, "disagree": 0}, "on_each_pair's_order": {"agree": 0, "disagree": 0, "too_close_to_tell": 3}, "mean_difference": 0.0, "mean_absolute_difference_as_percent_of_the_mean_size": 0.0, "mean_absolute_difference_in_changes_between_members_as_percent_of_their_mean_size": null}, "LAK against HSE06": {"on_each_member's_sign": {"agree": 3, "disagree": 0}, "on_each_pair's_order": {"agree": 0, "disagree": 0, "too_close_to_tell": 3}, "mean_difference": 0.0, "mean_absolute_difference_as_percent_of_the_mean_size": 0.0, "mean_absolute_difference_in_changes_between_members_as_percent_of_their_mean_size": null}}}, {"quantity": "the change in the gap between the host's band edges, at the undoped lattice, in eV", "methods_and_checks": ["Plane-wave PAW calculations in VASP 6.6.1 (our patched build) of ordered supercells with the undoped lattice, on r²SCAN's structures (with rVV10 in a layered host), with no spin–orbit coupling. Our own script unfolds their bands onto the host's. None of these functionals has the carriers' dynamical screening, which narrows a real doped crystal's gap, and only the hybrid has part of their exchange. The gap's narrowing by carriers missed our check: for Si in β-Ga₂O₃ and Zn in GaAs, HSE06 gave only about 12% of that inferred from measurements, and the meta-GGAs about 5%. For 11 isovalent dopants in tetrahedral hosts and In₂O₃, HSE06's change of gap, with the lattice free, always had the measured sign, and a median error of 0.02 eV, or 18% (15 to 34% in the meta-GGAs). It missed our check on the differences between one host's dopants. The array's shape matters. For 147 dopants in two shapes of cell, scaled to one concentration, r²SCAN's change of gap differed by a median of 0.012 eV (28% of it), and for one in ten by over 0.04 eV, or more than its own size. The edges are the host's own, at Γ and at 0.82 of the way from Γ to X, and each is the mean of any states that the dopant splits, at one k-point of the cell. Its own states, a split-off one or another valley may lie further into the gap."], "members": [{"member": "1.56% of the B sites (6.7×10²⁰ cm⁻³)", "HSE06": -0.096, "r²SCAN": -0.074, "TASK": -0.084, "LAK": -0.085}, {"member": "3.12% of the B sites (1.3×10²¹ cm⁻³)", "HSE06": -0.181, "r²SCAN": -0.143, "TASK": -0.162, "LAK": -0.163}, {"member": "6.25% of the B sites (2.7×10²¹ cm⁻³)", "note": "In HSE06, r²SCAN, TASK and LAK its effect on the Fermi level is uncertain.", "HSE06": -0.362, "r²SCAN": -0.286, "TASK": -0.334, "LAK": -0.334}], "agreement": {"margin": 0.01, "all methods": {"on_each_member's_sign": {"agree": 3, "disagree": 0}, "on_each_pair's_order": {"agree": 3, "disagree": 0}}, "r²SCAN against HSE06": {"on_each_member's_sign": {"agree": 3, "disagree": 0}, "on_each_pair's_order": {"agree": 3, "disagree": 0}, "mean_difference": 0.0453, "mean_absolute_difference_as_percent_of_the_mean_size": 21.3, "mean_absolute_difference_in_changes_between_members_as_percent_of_their_mean_size": 20.3}, "TASK against HSE06": {"on_each_member's_sign": {"agree": 3, "disagree": 0}, "on_each_pair's_order": {"agree": 3, "disagree": 0}, "mean_difference": 0.0197, "mean_absolute_difference_as_percent_of_the_mean_size": 9.2, "mean_absolute_difference_in_changes_between_members_as_percent_of_their_mean_size": 6.0}, "LAK against HSE06": {"on_each_member's_sign": {"agree": 3, "disagree": 0}, "on_each_pair's_order": {"agree": 3, "disagree": 0}, "mean_difference": 0.019, "mean_absolute_difference_as_percent_of_the_mean_size": 8.9, "mean_absolute_difference_in_changes_between_members_as_percent_of_their_mean_size": 6.4}}}, {"quantity": "the change in the gap once the lattice is free, in eV", "methods_and_checks": ["Plane-wave PAW calculations in VASP 6.6.1 (our patched build) of ordered supercells with the undoped lattice, on r²SCAN's structures (with rVV10 in a layered host), with no spin–orbit coupling. Our own script unfolds their bands onto the host's. None of these functionals has the carriers' dynamical screening, which narrows a real doped crystal's gap, and only the hybrid has part of their exchange. The gap's narrowing by carriers missed our check: for Si in β-Ga₂O₃ and Zn in GaAs, HSE06 gave only about 12% of that inferred from measurements, and the meta-GGAs about 5%. For 11 isovalent dopants in tetrahedral hosts and In₂O₃, HSE06's change of gap, with the lattice free, always had the measured sign, and a median error of 0.02 eV, or 18% (15 to 34% in the meta-GGAs). It missed our check on the differences between one host's dopants. The array's shape matters. For 147 dopants in two shapes of cell, scaled to one concentration, r²SCAN's change of gap differed by a median of 0.012 eV (28% of it), and for one in ten by over 0.04 eV, or more than its own size. The edges are the host's own, at Γ and at 0.82 of the way from Γ to X, and each is the mean of any states that the dopant splits, at one k-point of the cell. Its own states, a split-off one or another valley may lie further into the gap. To that is added the undoped host's change of gap, in r²SCAN, under the strain that would free the doped cell."], "members": [{"member": "1.56% of the B sites (6.7×10²⁰ cm⁻³)", "HSE06": -0.075, "r²SCAN": -0.054, "TASK": -0.064, "LAK": -0.064}, {"member": "3.12% of the B sites (1.3×10²¹ cm⁻³)", "HSE06": -0.141, "r²SCAN": -0.103, "TASK": -0.122, "LAK": -0.123}, {"member": "6.25% of the B sites (2.7×10²¹ cm⁻³)", "note": "In HSE06, r²SCAN, TASK and LAK its effect on the Fermi level is uncertain.", "HSE06": -0.281, "r²SCAN": -0.205, "TASK": -0.253, "LAK": -0.253}], "agreement": {"margin": 0.01, "all methods": {"on_each_member's_sign": {"agree": 3, "disagree": 0}, "on_each_pair's_order": {"agree": 3, "disagree": 0}}, "r²SCAN against HSE06": {"on_each_member's_sign": {"agree": 3, "disagree": 0}, "on_each_pair's_order": {"agree": 3, "disagree": 0}, "mean_difference": 0.045, "mean_absolute_difference_as_percent_of_the_mean_size": 27.2, "mean_absolute_difference_in_changes_between_members_as_percent_of_their_mean_size": 26.7}, "TASK against HSE06": {"on_each_member's_sign": {"agree": 3, "disagree": 0}, "on_each_pair's_order": {"agree": 3, "disagree": 0}, "mean_difference": 0.0193, "mean_absolute_difference_as_percent_of_the_mean_size": 11.7, "mean_absolute_difference_in_changes_between_members_as_percent_of_their_mean_size": 8.3}, "LAK against HSE06": {"on_each_member's_sign": {"agree": 3, "disagree": 0}, "on_each_pair's_order": {"agree": 3, "disagree": 0}, "mean_difference": 0.019, "mean_absolute_difference_as_percent_of_the_mean_size": 11.5, "mean_absolute_difference_in_changes_between_members_as_percent_of_their_mean_size": 8.3}}}, {"quantity": "the Fermi level's depth into the conduction band, in eV", "methods_and_checks": ["Plane-wave PAW calculations in VASP 6.6.1 (our patched build) of ordered supercells with the undoped lattice, on r²SCAN's structures (with rVV10 in a layered host), with no spin–orbit coupling. Our own script unfolds their bands onto the host's. The rise of the absorption edge, or of the Fermi level over the valence edge, missed our check: for 10 donors in oxides and GaN, HSE06's was always above the measured one, by a median of 0.24 eV, or 82%, and the meta-GGAs' by 0.23 to 0.29 eV. It had the right order in 39 of the 41 pairs of one lab's samples that differ by over 0.05 eV. Between two shapes of cell, for 120 donors and acceptors in r²SCAN, the dopant's effect on the Fermi level differed by a median of 0.006 eV (2% of its depth), and for one in ten by over 0.04 eV (9%). Its effect on the mass differed by under 4% of the mass for nine in ten."], "members": [{"member": "1.56% of the B sites (6.7×10²⁰ cm⁻³)", "HSE06": 0.178, "r²SCAN": 0.174, "TASK": 0.172, "LAK": 0.165}, {"member": "3.12% of the B sites (1.3×10²¹ cm⁻³)", "HSE06": 0.275, "r²SCAN": 0.277, "TASK": 0.283, "LAK": 0.266}, {"member": "6.25% of the B sites (2.7×10²¹ cm⁻³)", "note": "In HSE06, r²SCAN, TASK and LAK its effect on the Fermi level is uncertain.", "HSE06": 0.497, "r²SCAN": 0.479, "TASK": 0.522, "LAK": 0.481}], "agreement": {"margin": 0.03, "all methods": {"on_each_member's_sign": {"agree": 3, "disagree": 0}, "on_each_pair's_order": {"agree": 3, "disagree": 0}}, "r²SCAN against HSE06": {"on_each_member's_sign": {"agree": 3, "disagree": 0}, "on_each_pair's_order": {"agree": 3, "disagree": 0}, "mean_difference": -0.00667, "mean_absolute_difference_as_percent_of_the_mean_size": 2.5, "mean_absolute_difference_in_changes_between_members_as_percent_of_their_mean_size": 6.3}, "TASK against HSE06": {"on_each_member's_sign": {"agree": 3, "disagree": 0}, "on_each_pair's_order": {"agree": 3, "disagree": 0}, "mean_difference": 0.009, "mean_absolute_difference_as_percent_of_the_mean_size": 4.1, "mean_absolute_difference_in_changes_between_members_as_percent_of_their_mean_size": 9.7}, "LAK against HSE06": {"on_each_member's_sign": {"agree": 3, "disagree": 0}, "on_each_pair's_order": {"agree": 3, "disagree": 0}, "mean_difference": -0.0127, "mean_absolute_difference_as_percent_of_the_mean_size": 4.0, "mean_absolute_difference_in_changes_between_members_as_percent_of_their_mean_size": 2.2}}}, {"quantity": "the electrons' optical mass, in free electron masses", "methods_and_checks": ["Plane-wave PAW calculations in VASP 6.6.1 (our patched build) of ordered supercells with the undoped lattice, on r²SCAN's structures (with rVV10 in a layered host), with no spin–orbit coupling. Our own script unfolds their bands onto the host's. The masses missed our check against measured plasma energies: for 10 pairs of host and dopant, HSE06's median error was 32%, and the meta-GGAs' 19 to 34%. In HSE06, Mo in In₂O₃ got no mass, and counts as a miss. P in Ge was within 1%, Sn in In₂O₃ about 10% too light, C in GaAs 45% too heavy, and Nb in SrTiO₃ 65% too light. Two labs' masses for Al in ZnO themselves differ by a factor of 1.8. Between two shapes of cell, for 120 donors and acceptors in r²SCAN, the dopant's effect on the Fermi level differed by a median of 0.006 eV (2% of its depth), and for one in ten by over 0.04 eV (9%). Its effect on the mass differed by under 4% of the mass for nine in ten."], "members": [{"member": "1.56% of the B sites (6.7×10²⁰ cm⁻³)", "HSE06": 0.367, "r²SCAN": 0.376, "TASK": 0.349, "LAK": 0.377}, {"member": "3.12% of the B sites (1.3×10²¹ cm⁻³)", "HSE06": 0.404, "r²SCAN": 0.415, "TASK": 0.385, "LAK": 0.416}, {"member": "6.25% of the B sites (2.7×10²¹ cm⁻³)", "note": "In HSE06, r²SCAN, TASK and LAK its effect on the Fermi level is uncertain.", "HSE06": 0.429, "r²SCAN": 0.447, "TASK": 0.416, "LAK": 0.452}], "agreement": {"margin": 0.03, "all methods": {"on_each_member's_sign": {"agree": 3, "disagree": 0}, "on_each_pair's_order": {"agree": 2, "disagree": 0, "too_close_to_tell": 1}}, "r²SCAN against HSE06": {"on_each_member's_sign": {"agree": 3, "disagree": 0}, "on_each_pair's_order": {"agree": 2, "disagree": 0, "too_close_to_tell": 1}, "mean_difference": 0.0127, "mean_absolute_difference_as_percent_of_the_mean_size": 3.2, "mean_absolute_difference_in_changes_between_members_as_percent_of_their_mean_size": 14.5}, "TASK against HSE06": {"on_each_member's_sign": {"agree": 3, "disagree": 0}, "on_each_pair's_order": {"agree": 2, "disagree": 0, "too_close_to_tell": 1}, "mean_difference": -0.0167, "mean_absolute_difference_as_percent_of_the_mean_size": 4.2, "mean_absolute_difference_in_changes_between_members_as_percent_of_their_mean_size": 9.7}, "LAK against HSE06": {"on_each_member's_sign": {"agree": 3, "disagree": 0}, "on_each_pair's_order": {"agree": 2, "disagree": 0, "too_close_to_tell": 1}, "mean_difference": 0.015, "mean_absolute_difference_as_percent_of_the_mean_size": 3.7, "mean_absolute_difference_in_changes_between_members_as_percent_of_their_mean_size": 21.0}}}, {"quantity": "the electrons' optical mass over that of the undoped host's rigid bands with as many, less one, in %", "methods_and_checks": ["Plane-wave PAW calculations in VASP 6.6.1 (our patched build) of ordered supercells with the undoped lattice, on r²SCAN's structures (with rVV10 in a layered host), with no spin–orbit coupling. Our own script unfolds their bands onto the host's. Between two shapes of cell, for 120 donors and acceptors in r²SCAN, the dopant's effect on the Fermi level differed by a median of 0.006 eV (2% of its depth), and for one in ten by over 0.04 eV (9%). Its effect on the mass differed by under 4% of the mass for nine in ten."], "members": [{"member": "1.56% of the B sites (6.7×10²⁰ cm⁻³)", "HSE06": 0.0, "r²SCAN": 1.0, "TASK": 0.0, "LAK": 0.0}, {"member": "3.12% of the B sites (1.3×10²¹ cm⁻³)", "HSE06": -1.0, "r²SCAN": 1.0, "TASK": 0.0, "LAK": 0.0}, {"member": "6.25% of the B sites (2.7×10²¹ cm⁻³)", "note": "In HSE06, r²SCAN, TASK and LAK its effect on the Fermi level is uncertain.", "HSE06": -1.0, "r²SCAN": 1.0, "TASK": 0.0, "LAK": 0.0}], "agreement": {"margin": 8.0, "all methods": {"on_each_member's_sign": {"agree": 0, "disagree": 0, "too_close_to_tell": 3}, "on_each_pair's_order": {"agree": 0, "disagree": 0, "too_close_to_tell": 3}}, "r²SCAN against HSE06": {"on_each_member's_sign": {"agree": 0, "disagree": 0, "too_close_to_tell": 3}, "on_each_pair's_order": {"agree": 0, "disagree": 0, "too_close_to_tell": 3}, "mean_difference": 1.67, "mean_absolute_difference_as_percent_of_the_mean_size": null, "mean_absolute_difference_in_changes_between_members_as_percent_of_their_mean_size": null}, "TASK against HSE06": {"on_each_member's_sign": {"agree": 0, "disagree": 0, "too_close_to_tell": 3}, "on_each_pair's_order": {"agree": 0, "disagree": 0, "too_close_to_tell": 3}, "mean_difference": 0.667, "mean_absolute_difference_as_percent_of_the_mean_size": null, "mean_absolute_difference_in_changes_between_members_as_percent_of_their_mean_size": null}, "LAK against HSE06": {"on_each_member's_sign": {"agree": 0, "disagree": 0, "too_close_to_tell": 3}, "on_each_pair's_order": {"agree": 0, "disagree": 0, "too_close_to_tell": 3}, "mean_difference": 0.667, "mean_absolute_difference_as_percent_of_the_mean_size": null, "mean_absolute_difference_in_changes_between_members_as_percent_of_their_mean_size": null}}}, {"quantity": "the lattice's mean linear strain over the dopants' density, in Å³", "methods_and_checks": ["r²SCAN in VASP 6.6.1 (our patched build): the stress of an ordered supercell, relaxed at the undoped lattice, over the host's stiffness. Against measured lattices, for 17 dopants in Si, Ge, diamond, GaAs, GaSb and two oxides, the median error in the strain over the dopants' density was 0.25 Å³, or 9%, with every sign right, which passed our check. In those oxides, Nb's in SrTiO₃ was 1% too large, and Sn's in In₂O₃ 37% too small. It has no layered host."], "members": [{"member": "1.56% of the B sites (6.7×10²⁰ cm⁻³)", "r²SCAN": 7.27}, {"member": "3.12% of the B sites (1.3×10²¹ cm⁻³)", "r²SCAN": 7.3}, {"member": "6.25% of the B sites (2.7×10²¹ cm⁻³)", "note": "In HSE06, r²SCAN, TASK and LAK its effect on the Fermi level is uncertain.", "r²SCAN": 7.32}]}]}